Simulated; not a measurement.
{"series": "Interstitial Ni at the 90° Shockley partial (double period) in diamond-cubic elements", "what_changes": "the host", "about": "These values are gathered from the members' own records, and the series may have further members that aren't given here. A pair of members is compared in the methods that have both. The methods disagree on it if two put it in opposite orders, each by more than any stated margin, and it's otherwise too close to tell if one is within that margin. Signs are counted likewise. A percentage is null where the mean size is within the margin. Agreement between methods doesn't show that they're right.", "quantities": [{"quantity": "the binding energy at the best place found, with the Fermi level at mid-gap unless a note says otherwise, in eV (positive for attraction)", "methods_and_checks": ["Plane-wave PAW DFT, on periodic arrays of dislocations 1 to 4 nm apart. r²SCAN relaxed the structures, and the other methods are single points. This kind of calculation missed its small check against measurements. In Si, r²SCAN binds neutral O 44% and neutral B 90% more strongly than measured, and neutral Au 53% more weakly, though measurements average over sites. A weaker check of sites, mostly against images of nitride alloys, passed with 9 of 10: in eight cases in GaN, AlN and diamond (four from one experiment) r²SCAN puts the solute on the observed side of the core, as its size alone would, and in GaN it picks the dislocation that gathers more Al, but not the one that gathers more Mg. Binding energies in other hosts, and the charge levels, are unchecked."], "members": [{"member": "Si", "r²SCAN": 0.63, "HSE06": 0.58, "dielectric-dependent r²SCAN hybrid": 0.63}, {"member": "Ge", "note": "Its record lists doubts.", "r²SCAN": 0.67, "HSE06": 0.6, "dielectric-dependent r²SCAN hybrid": 0.68}], "agreement": {"margin": 0.03, "all methods": {"on_each_member's_sign": {"agree": 2, "disagree": 0}, "on_each_pair's_order": {"agree": 0, "disagree": 0, "too_close_to_tell": 1}}, "HSE06 against r²SCAN": {"on_each_member's_sign": {"agree": 2, "disagree": 0}, "on_each_pair's_order": {"agree": 0, "disagree": 0, "too_close_to_tell": 1}, "mean_difference": -0.06, "mean_absolute_difference_as_percent_of_the_mean_size": 9.2, "mean_absolute_difference_in_changes_between_members_as_percent_of_their_mean_size": 50.0}, "dielectric-dependent r²SCAN hybrid against r²SCAN": {"on_each_member's_sign": {"agree": 2, "disagree": 0}, "on_each_pair's_order": {"agree": 1, "disagree": 0}, "mean_difference": 0.005, "mean_absolute_difference_as_percent_of_the_mean_size": 0.8, "mean_absolute_difference_in_changes_between_members_as_percent_of_their_mean_size": 25.0}}}]}